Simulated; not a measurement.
{"formula": "Ga1.5Sb0.5O3", "space_group": "C2/m", "property": "random alloy", "of": {"alloy": "(Ga1-xSbx)2O3", "x": 0.25}, "method": {"name": "r²SCAN on a special quasirandom cell of 120 atoms, at 0 K and without the entropy of mixing; the gap is HSE06's without spin–orbit coupling, self-consistent on one k-point, plus what a dense mesh adds in the end members, and with degenerate band edges averaged", "program": "The DFT code, and icet 4.0 for the arrangement", "known_error": "In our tests on 31 oxides and halides of Zn, Cd, Ga, In, Ge, Sn or Sb, HSE06's gap was nearly always narrower than the measured one, by 0.55 eV on average."}, "notes": ["The distances are means over each shared site's 4 or 6 nearest atoms in the structure that is given, and leave out any bond that the cell has formed since.", "Sb is spread evenly over 2 kinds of site, though real atoms may prefer one.", "The formation energy is relative to rhombohedral Sb, α-Ga and O₂ molecules.", "Coordinates of k are in the reciprocal axes of the conventional cell."], "caution": "Some of these results are doubtful; see the notes after them.", "values": {"band_gap_eV": 2.86, "band_gap_with_spin_orbit_eV": 2.86, "gap_type": null, "bowing_at_this_x_eV": null, "end_members_gaps_in_this_structure_eV": {"Ga2O3": 4.18}, "mixing_energy_meV_per_atom": 78.1, "interaction_parameter_eV_per_shared_site": 1.042, "formation_energy_eV_per_atom": -1.779, "density_g_per_cm3": 5.96, "volume_Å3_per_atom": 11.89, "volume_above_vegards_law_percent": 0.9, "mean_lengths_of_the_given_structures_bonds_Å": {"Ga–O": 1.98, "Sb–O": 2.26}}, "structure": {"cell": {"a": 12.528, "b": 3.17, "c": 6.247, "beta": 106.53}, "sites": [[{"Ga": 0.75, "Sb": 0.25}, "4i", 0.1062, 0, 0.3096], [{"Ga": 0.75, "Sb": 0.25}, "4i", 0.349, 0, 0.1862], ["O", "4i", 0.1542, 0, 0.6141], ["O", "4i", 0.1772, 0, 0.0697], ["O", "4i", 0.4817, 0, 0.7574]], "relaxed_in": "r²SCAN", "starting_structure": "one between the relaxed Ga2O3 and Sb2O3, both begun in the structure of Ga2O3, which is a measured one from the Crystallography Open Database"}, "ground_state": {"method": "r²SCAN", "program": "dft", "energy_above_hull_meV_per_atom": 139}, "notes_on_the_results": {"notes": ["The cell didn't keep the structure that is given, since its atoms moved up to 1.4 Å from their sites, so its values are those of a distorted form.", "The valence top has only 9% of its weight near k = (1, 0.1, −0.5) and the conduction bottom has only 32% of its weight at Γ, unlike an end member's, so the gap counts as neither direct nor indirect. It may be narrower in a larger cell.", "The bowing has no value, since the end members' structures differ too much. Taken as they stand, the gaps would give 5.52 eV.", "That figure is of the gap from near k = (1, 0.1, −0.5) to Γ, which is 4.18 eV in Ga2O3 and 3.03 in Sb2O3.", "In the form that it relaxes to, Sb2O3 has a gap of 1.61 eV.", "Sb2O3 keeps this space group, but differs much from Ga2O3 in its atoms' places or its cell's shape, and the mixing energy and Vegard's law are taken from that form.", "By a learned potential, Sb2O3 would distort in this structure and gain 1 meV per atom. Its energy and volume leave that out, while the alloy's cell was free to distort, so the mixing energy may be too low, and the departure from Vegard's law may be the distortion's.", "Among measured and predicted phases the hull is of Ga4Sb2O9 (Pbam) and Ga2O3 (C2/m), and lies 61 meV per atom below those end members.", "The structure is the supercell's average, in Ga2O3's symmetry, and the atoms lie up to 1.43 Å from its sites. A learned potential took the relaxation's first steps, and DFT finished it."]}, "run_times": {"this_property": ["r²SCAN single point, 3 runs (10 atoms): from 6 s (96 k-points) to 21 s (96 k-points, spin-polarised) on 4 vCPUs, summing to 39 s.", "r²SCAN relaxation (10 atoms, 96 k-points, 6 steps): 25 s on 4 vCPUs (Intel Xeon).", "r²SCAN single point with band energies, 3 runs (10 atoms, 96 k-points): from 13 s (bands at 34 k-points) to 35 s (bands at 179 k-points) on 4 vCPUs (Intel Xeon), summing to 63 s.", "The learned potential PET-MAD, first guess at the structure, which DFT may not use (10 atoms): 22 s on 4 vCPUs (AMD EPYC).", "r²SCAN single point, 3 runs (10 atoms): from 9 s (60 k-points, spin-polarised) to 11 s (96 k-points) on 4 vCPUs (AMD EPYC), summing to 31 s.", "r²SCAN relaxation, 4 runs (10 atoms): from 8 s (60 k-points, 2 steps) to 33 s (60 k-points, 17 steps) on 4 vCPUs (AMD EPYC), summing to 62 s.", "r²SCAN relaxation, 4 runs: from 7 s (10 atoms, 288 k-points, 2 steps) to 1.8 min (120 atoms, 2×2×2 k-mesh, 8 steps) on 16 vCPUs (AMD EPYC), summing to 2.3 min.", "r²SCAN single point with band energies, 2 runs: 8 s (10 atoms, 64 k-points, bands at 148 k-points) and 93 s (120 atoms, 1 k-point, bands at 17 k-points) on 16 vCPUs (AMD EPYC).", "r²SCAN single point with band energies, 4 runs (10 atoms): from 6 s (12 k-points, bands at 9 k-points) to 17 s (64 k-points, bands at 105 k-points) on 4 vCPUs (AMD EPYC), summing to 40 s.", "The learned potential PET-MAD, relaxations of the shaken end members, with the choice of their supercell (120 atoms): 6.6 min on 4 vCPUs (AMD EPYC).", "HSE06 single point with band energies, 4 runs (10 atoms, bands at 9 k-points): from 15 s (72 k-points) to 24 s (96 k-points) on 16 vCPUs (AMD EPYC), summing to 74 s.", "icet and the learned potential PET-MAD, search for a special quasirandom structure, and its relaxation to start DFT from (120 atoms): 6.2 min on 4 vCPUs (AMD EPYC).", "r²SCAN+SOC single point with band energies, 2 runs (10 atoms, 12 k-points, bands at 9 k-points): 11 to 15 s each on 4 vCPUs (AMD EPYC).", "HSE06 single point with unfolded bands (120 atoms, 1 k-point, bands at 9 k-points): 1.8 h on 16 vCPUs (AMD EPYC).", "Together these used 32 vCPU-hours.", "Its runs, timed or not, include those on its pure end members."]}}